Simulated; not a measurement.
{"formula": "La2YMgFe", "space_group": "P4/mmm", "property": "magnetic ground state among collinear orders", "method": {"name": "r²SCAN", "program": "dft", "known_error": "On metals of V to Ni other than oxides and halides in our tests, it told rightly whether a magnet has a net moment or is an antiferromagnet in 82 of 96, made strong magnets' net moments 14% too large on average, and gave moments to 13 of 22 that have no magnetic order. Its competing phases and elements may have used any of our builds. Put on one zero, their energies agreed within 0.13 meV per atom in nine of ten, but about one magnetic run in fifty ended in another state."}, "notes": ["The moments are spins alone, and a site's is that within a sphere whose radius is about 0.4 of its atom's shortest bond.", "r²SCAN puts the magnetic metals Cr, Fe and Co too low in energy beside many of their compounds, so one that has been made can seem unstable, most of all where that element is among its competing phases.", "Plain r²SCAN's moments in the antiferromagnetic metals that we tested were about right where the measured ones are large, but 1 to 2 μB too high where those are about 2 μB or less. Plain r²SCAN also gives moments, small or large, to many metals that have no magnetic order."], "caution": "Some of these results are doubtful; see the notes after them.", "values": {"magnetic_order": "antiferromagnetic", "kind_of_order_is_decided_in_this_method": false, "net_moment_μB_per_formula_unit": 0.0, "site_moments_μB": {"Fe": [0.24, -0.24]}, "list_of_orders": [{"order": "the ground state's order (spins opposed in none of the Fe–Fe pairs at 5.17 Å and all at 5.54 Å)", "energy_meV_per_magnetic_atom": -0.1}, {"order": "parallel spins (0.4 μB on Fe)", "energy_meV_per_magnetic_atom": 0}, {"order": "spins opposed in none of the Fe–Fe pairs at 5.17 Å and half at 5.54 Å", "energy_meV_per_magnetic_atom": 0.9}, {"order": "no moments", "energy_meV_per_magnetic_atom": 5.1}]}, "structure": {"cell": {"a": 5.171, "c": 5.542}, "sites": [["La", "2e", 0, 0.5, 0.5], ["Y", "1a", 0, 0, 0], ["Mg", "1c", 0.5, 0.5, 0], ["Fe", "1b", 0, 0, 0.5]], "relaxed_in": "r²SCAN", "starting_structure": "a calculated one from the Alexandria database"}, "ground_state": {"method": "r²SCAN", "program": "dft", "energy_above_hull_meV_per_atom": 195}, "notes_on_the_results": {"notes": ["By their coarse meshes of k-points, the list's energies can be several meV off.", "The magnetic order is undecided, since the lowest states are too close to rank with confidence. The values are for one of them. Spins are parallel out to 5.17 Å, and opposed in all of the Fe–Fe pairs at 5.54 Å and in none at 7.31 Å. The spins form alternating (001) layers, 5.5 Å apart. DFT often gives a metal weak moments that the real one lacks, so this one's may not be real.", "This is the lowest state found from 12 collinear starts. The list's distances and energies, per Fe, are from rougher runs with fewer k-points, on the structure relaxed from parallel spins. With the full k-points, and relaxed only where that promised a gain, this state lies 0.7 meV per Fe below parallel spins. Relaxing this order promised next to no gain, so its structure is the one to which the parallel start relaxed. The list leaves out further states, from +6.4 up."]}}